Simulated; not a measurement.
{"material": "amorphous SiO₂/largely crystalline HfO₂ with an oxide layer of 50% Be and 50% Y", "family": "dipole layers between amorphous silica and largely crystalline hafnia", "design": {"dopant": "Be", "codopant": "Y", "share": 50}, "added_cations_1e14_per_cm2": {"Be": 3.63, "Y": 3.63}, "method": "Learned potentials made this structure. NEP89 quenched the two films, and PET-MAD relaxed them, and then, with every mass set to 25 u, melted the middle of the stack at 5000 K, held it at 3200 K for 4.5 ps, cooled it to 1400 K in 9 ps and then to 100 K, and relaxed it. r²SCAN at 500 eV (PAW, Γ point, dipole correction) then relaxed it for up to 12 steps, towards 0.12 eV/Å. Atoms tagged 0 stayed where the potentials put them, and those tagged 2 moved as one body. The undoped stacks' and crystalline oxides' values were calculated beforehand in the DFT code, with the same PAW files. A threshold shift is the vacuum step of a blank, which is the same stack with a layer of HfO₂, less this stack's.", "check_against_measurements": "This method missed its check: for six elements, differences between mean shifts were 0.32 V off, where 0.25 was allowed and predicting no change gives 0.44. That supports a large change's direction, and not its size. The other quantities are unchecked. No measured shift was compared for Be. Measured with Y alone, in other stacks: −0.14 V for 0.1 nm of its oxide, and −0.22 V for 0.7 nm (Zheng et al., IEEE Transactions on Electron Devices, 2022).", "limits": "There is no silicon channel, gate metal or fixed charge, and the layer was put at the interface by hand. The potentials have no explicit long-range electrostatics. PET-MAD's energies favour large dipoles more than r²SCAN's do, so it probably exaggerates differences between layers. The slab's free faces can set its gap. The melt's height is fixed by an assumed volume for each oxide, which the added thickness mostly repeats.", "note": "This is one small glass. Its step scatters from glass to glass by 0.6 to 1.2 V, depending on the layer, so only the mean of many is a prediction. A state's shares are as the DFT code divides it among the atoms, and another division would give other shares.", "zero_of_the_shifts": "The blank only adds HfO₂ to HfO₂, which should shift nothing, yet its vacuum step lies 0.26 ± 0.05 V from that of the stack with no layer, for an unknown cause. So the zero of these shifts is unsure by about that much, and those from the blank were mostly more negative than the measured ones. This layer's mean shift is negative from the blank and positive from the stack with no layer, so the calculation doesn't show which way it moves a threshold.", "threshold_shift_of_all_cells_V": {"mean": -0.148, "standard_error": 0.07, "cells": 128, "mean_from_the_stack_with_no_layer": 0.117}, "r2SCAN": {"vacuum_step_hafnia_less_silica_eV": -1.511, "slab_gap_eV": 3.691, "highest_filled_state_shares": {"O": 0.94, "Si": 0.02, "Hf": 0.0, "Y": 0.01, "Be": 0.02}, "lowest_empty_state_shares": {"O": 0.39, "Si": 0.0, "Hf": 0.61, "Y": 0.0, "Be": 0.0}, "threshold_shift_V": -0.082, "largest_force_left_eV_per_angstrom": 0.723, "dopants": {"Be": {"effective_coordination_number": 2.87, "oxygen_bond_angstrom": 1.55, "share_of_its_oxygens_on_Si": 0.6, "share_of_its_oxygens_on_Hf": 0.3}, "Y": {"effective_coordination_number": 5.56, "oxygen_bond_angstrom": 2.252, "share_of_its_oxygens_on_Si": 0.35, "share_of_its_oxygens_on_Hf": 0.65}}, "Si_O_Si_bridges": 41, "oxygens_on_one_Si": 14, "O_O_bonds": 0}, "structure_from_the_learned_potentials": {"cell_angstrom": [10.5, 10.5, 29.0], "elements": "O O O Si O O Si O O Si Si Si O O Si Si O Si O Si O Si Si Si O O Si O Si O O O Si Si O O Si O O Si O O Si O O O O O O O O O O Si O Si Si O O Si O O O O O O O O Si O O O O O O O Hf Hf Hf Hf Hf Hf O Hf O Hf O O O O Hf O Hf O O O Hf O O Hf O O O O O O Hf Hf O O O O Hf Hf O O O O O O O O O O Hf O O O O O Hf Hf Hf Hf O Hf O Hf O O O O O Hf O O Y O Be O Be O O Y O Be O O O Be Y Y", "tags": "100100001000001110111101111100100010100001000010111100110001100001110101211222212111111212221122221122111111212121212111212221212211222212121221111111111111111111", "positions_angstrom": [[7.803, 9.612, 11.831], [1.394, 6.51, 7.756], [8.62, 4.161, 5.499], [0.669, 8.039, 11.151], [8.257, 10.079, 9.039], [5.277, 7.773, 5.971], [3.845, 8.242, 6.539], [9.301, 0.424, 6.937], [4.815, 8.356, 10.533], [4.896, 7.31, 9.249], [1.675, 0.043, 9.124], [8.517, 4.153, 8.627], [9.757, 8.275, 7.67], [2.667, 0.768, 8.088], [8.836, 10.218, 10.688], [6.202, 3.06, 11.55], [5.926, 1.659, 12.194], [6.628, 7.547, 6.825], [4.443, 5.881, 9.861], [2.767, 1.657, 11.154], [3.951, 2.177, 10.167], [7.524, 9.033, 13.352], [4.367, 3.67, 6.542], [3.738, 8.265, 11.789], [10.232, 9.348, 10.903], [10.16, 3.835, 11.609], [8.737, 4.63, 11.606], [0.452, 7.375, 12.588], [2.022, 5.938, 6.374], [6.277, 7.185, 8.392], [6.418, 2.815, 9.932], [3.202, 4.806, 6.407], [3.911, 0.792, 7.077], [8.727, 9.536, 7.588], [5.058, 4.249, 11.852], [3.847, 7.892, 8.143], [9.704, 6.918, 13.494], [3.892, 2.138, 6.119], [4.679, 3.568, 8.131], [0.535, 7.675, 8.477], [0.061, 2.708, 6.668], [7.563, 3.699, 12.198], [7.195, 4.681, 6.169], [7.486, 8.92, 6.757], [1.434, 8.998, 8.721], [0.747, 5.16, 5.657], [8.856, 8.224, 13.87], [3.81, 9.864, 6.296], [0.196, 7.054, 9.938], [9.226, 1.213, 11.11], [6.274, 8.047, 13.466], [3.658, 2.172, 15.892], [7.202, 4.192, 7.707], [10.064, 4.243, 6.318], [8.812, 5.9, 12.598], [3.949, 5.325, 11.315], [5.148, 2.332, 9.06], [7.341, 6.294, 6.108], [0.371, 0.977, 8.923], [0.793, 10.034, 16.496], [2.324, 0.187, 10.585], [2.702, 7.331, 5.784], [9.688, 4.899, 7.77], [8.979, 2.593, 8.744], [5.714, 4.137, 5.691], [2.439, 4.847, 11.352], [4.026, 6.67, 12.331], [8.378, 4.92, 10.044], [9.943, 1.676, 7.792], [2.271, 8.178, 11.117], [5.21, 1.019, 8.073], [3.087, 1.724, 12.694], [9.955, 0.81, 23.501], [1.364, 2.489, 10.9], [7.902, 3.463, 17.207], [1.206, 3.203, 21.485], [2.958, 4.62, 21.966], [1.206, 1.958, 23.073], [8.212, 7.202, 23.076], [1.4, 5.801, 19.317], [6.458, 4.621, 21.966], [8.269, 3.644, 19.114], [4.593, 10.097, 15.436], [8.262, 7.529, 19.416], [2.923, 9.736, 19.932], [6.32, 9.395, 16.331], [2.951, 5.21, 15.309], [8.217, 8.452, 21.494], [9.514, 1.871, 19.108], [1.207, 5.731, 21.686], [9.958, 9.866, 21.979], [1.209, 8.452, 21.493], [0.911, 2.496, 19.34], [2.733, 7.352, 19.201], [9.962, 8.499, 23.456], [2.957, 8.501, 23.449], [8.207, 1.955, 23.071], [2.955, 3.253, 23.441], [9.982, 0.298, 16.077], [3.428, 0.544, 17.064], [9.956, 3.251, 23.446], [4.706, 0.482, 21.682], [1.342, 3.004, 17.574], [6.139, 7.169, 19.203], [4.744, 9.656, 17.833], [10.42, 7.217, 19.463], [4.629, 8.446, 19.416], [3.005, 3.859, 16.758], [4.709, 5.735, 21.678], [6.454, 9.746, 19.942], [6.455, 3.252, 23.437], [3.041, 7.834, 15.108], [2.955, 9.869, 21.975], [1.58, 6.704, 15.781], [2.962, 6.058, 23.494], [6.458, 4.443, 19.838], [8.209, 0.479, 21.687], [10.303, 4.28, 19.731], [8.038, 8.85, 18.007], [2.726, 4.362, 19.868], [2.957, 0.812, 23.497], [8.317, 5.751, 18.567], [1.205, 0.48, 21.688], [4.704, 3.208, 21.483], [6.457, 9.87, 21.974], [9.863, 9.796, 19.843], [6.459, 6.058, 23.494], [4.67, 4.218, 17.819], [8.213, 3.203, 21.485], [8.21, 5.732, 21.682], [7.979, 0.248, 19.064], [5.022, 2.959, 19.422], [4.706, 1.958, 23.067], [4.71, 7.205, 23.072], [9.958, 6.056, 23.498], [9.959, 4.618, 21.971], [3.565, 1.812, 18.67], [1.209, 7.203, 23.077], [3.768, 9.286, 13.047], [6.46, 8.5, 23.446], [1.448, 0.164, 17.946], [4.708, 8.457, 21.49], [6.455, 0.812, 23.495], [1.164, 8.916, 19.246], [1.58, 5.551, 17.406], [5.912, 7.488, 16.366], [8.254, 1.65, 15.822], [6.48, 2.348, 14.814], [1.246, 3.975, 11.322], [7.297, 10.137, 14.601], [3.279, 9.294, 14.643], [2.115, 10.245, 15.546], [10.418, 6.308, 14.808], [6.395, 5.612, 17.465], [6.034, 5.093, 15.301], [6.318, 3.752, 14.943], [6.771, 1.974, 19.384], [7.177, 0.553, 17.236], [0.834, 8.445, 17.013], [10.292, 2.256, 11.108], [4.905, 6.727, 14.46], [4.768, 1.176, 13.841]]}, "structure_after_r2SCAN": {"cell_angstrom": [10.5, 10.5, 29.0], "elements": "O O O Si O O Si O O Si Si Si O O Si Si O Si O Si O Si Si Si O O Si O Si O O O Si Si O O Si O O Si O O Si O O O O O O O O O O Si O Si Si O O Si O O O O O O O O Si O O O O O O O Hf Hf Hf Hf Hf Hf O Hf O Hf O O O O Hf O Hf O O O Hf O O Hf O O O O O O Hf Hf O O O O Hf Hf O O O O O O O O O O Hf O O O O O Hf Hf Hf Hf O Hf O Hf O O O O O Hf O O Y O Be O Be O O Y O Be O O O Be Y Y", "tags": "100100001000001110111101111100100010100001000010111100110001100001110101211222212111111212221122221122111111212121212111212221212211222212121221111111111111111111", "positions_angstrom": [[7.811, 9.348, 11.741], [1.394, 6.51, 7.756], [8.62, 4.161, 5.499], [0.704, 7.988, 11.123], [8.257, 10.079, 9.039], [5.277, 7.773, 5.971], [3.845, 8.242, 6.539], [9.301, 0.424, 6.937], [4.872, 8.33, 10.528], [4.896, 7.31, 9.249], [1.675, 0.043, 9.124], [8.517, 4.153, 8.627], [9.757, 8.275, 7.67], [2.667, 0.768, 8.088], [8.839, 10.12, 10.673], [6.175, 2.998, 11.493], [5.942, 1.545, 12.018], [6.628, 7.547, 6.825], [4.418, 5.863, 9.814], [2.824, 1.588, 11.198], [3.947, 2.182, 10.164], [7.635, 8.878, 13.311], [4.367, 3.67, 6.542], [3.766, 8.181, 11.736], [10.272, 9.306, 10.9], [10.128, 3.732, 11.585], [8.717, 4.547, 11.597], [0.521, 7.272, 12.54], [2.022, 5.938, 6.374], [6.277, 7.185, 8.392], [6.436, 2.847, 9.884], [3.202, 4.806, 6.407], [3.911, 0.792, 7.077], [8.727, 9.536, 7.588], [5.049, 4.201, 11.817], [3.847, 7.892, 8.143], [9.79, 6.774, 13.442], [3.892, 2.138, 6.119], [4.679, 3.568, 8.131], [0.535, 7.675, 8.477], [0.061, 2.708, 6.668], [7.506, 3.663, 12.243], [7.195, 4.681, 6.169], [7.486, 8.92, 6.757], [1.434, 8.998, 8.721], [0.747, 5.16, 5.657], [8.976, 8.097, 13.846], [3.81, 9.864, 6.296], [0.191, 7.022, 9.918], [9.201, 1.108, 11.163], [6.405, 7.919, 13.877], [3.871, 1.685, 15.734], [7.202, 4.192, 7.707], [10.064, 4.243, 6.318], [8.823, 5.839, 12.54], [3.932, 5.267, 11.251], [5.148, 2.332, 9.06], [7.341, 6.294, 6.108], [0.371, 0.977, 8.923], [0.936, 9.628, 16.325], [2.356, 0.146, 10.575], [2.702, 7.331, 5.784], [9.688, 4.899, 7.77], [8.979, 2.593, 8.744], [5.714, 4.137, 5.691], [2.418, 4.796, 11.318], [4.083, 6.598, 12.266], [8.346, 4.878, 10.058], [9.943, 1.676, 7.792], [2.307, 8.105, 11.057], [5.21, 1.019, 8.073], [3.226, 1.62, 12.717], [10.22, 0.142, 23.13], [1.38, 2.387, 11.011], [8.141, 2.933, 16.958], [1.47, 2.535, 21.114], [3.223, 3.952, 21.595], [1.47, 1.29, 22.702], [8.476, 6.534, 22.705], [1.574, 5.133, 18.996], [6.722, 3.954, 21.594], [8.566, 3.078, 18.825], [4.734, 9.695, 15.267], [8.484, 7.026, 19.032], [3.19, 9.077, 19.563], [6.45, 8.817, 16.018], [3.232, 4.831, 15.048], [8.482, 7.784, 21.122], [9.773, 1.261, 18.767], [1.472, 5.063, 21.314], [10.223, 9.199, 21.608], [1.474, 7.784, 21.122], [1.263, 1.748, 18.93], [2.963, 6.722, 18.794], [10.226, 7.831, 23.084], [3.222, 7.833, 23.078], [8.472, 1.288, 22.7], [3.22, 2.585, 23.07], [10.092, -0.168, 15.939], [3.617, 0.049, 16.896], [10.221, 2.584, 23.075], [4.971, -0.186, 21.311], [1.554, 2.48, 17.229], [6.439, 6.536, 18.992], [4.987, 9.212, 17.619], [10.683, 6.596, 19.12], [4.852, 7.746, 18.98], [3.212, 3.419, 16.475], [4.974, 5.067, 21.307], [6.827, 9.075, 19.577], [6.719, 2.584, 23.066], [3.123, 7.494, 14.861], [3.22, 9.201, 21.604], [1.751, 6.308, 15.564], [3.227, 5.39, 23.123], [6.695, 3.83, 19.48], [8.474, -0.189, 21.316], [10.551, 3.69, 19.419], [8.174, 8.223, 17.493], [3.011, 3.786, 19.496], [3.221, 0.144, 23.126], [8.581, 5.201, 18.261], [1.469, -0.188, 21.317], [4.969, 2.54, 21.111], [6.721, 9.202, 21.603], [10.03, 9.09, 19.449], [6.723, 5.39, 23.122], [4.923, 3.641, 17.462], [8.477, 2.535, 21.114], [8.474, 5.064, 21.311], [8.208, -0.317, 18.65], [5.277, 2.372, 19.069], [4.97, 1.29, 22.696], [4.975, 6.537, 22.701], [10.222, 5.389, 23.127], [10.223, 3.95, 21.599], [3.617, 1.288, 18.538], [1.473, 6.536, 22.706], [3.851, 9.206, 12.955], [6.724, 7.832, 23.075], [1.58, -0.267, 17.793], [4.973, 7.789, 21.119], [6.719, 0.144, 23.124], [1.406, 8.263, 18.946], [1.742, 5.002, 17.059], [5.667, 6.968, 16.421], [8.359, 1.229, 15.559], [6.687, 2.198, 14.537], [1.242, 3.886, 11.338], [7.394, 10.086, 14.366], [3.408, 8.991, 14.503], [2.252, 9.879, 15.39], [10.515, 6.027, 14.667], [6.66, 5.04, 17.184], [6.564, 4.885, 14.916], [6.822, 3.616, 14.261], [6.986, 1.356, 19.061], [7.274, 0.001, 16.909], [1.046, 8.01, 16.774], [10.293, 2.141, 11.117], [4.986, 6.282, 14.39], [4.967, 0.899, 13.774]]}, "run_times": ["melt and quench of 2 cells with the learned potential PET-MAD, 64 runs (162 atoms): 2,547 to 5,842 s each on 4 vCPUs (AMD EPYC, Intel Xeon).", "r²SCAN relaxation, 128 runs (162 atoms): 96 to 943 s each on 16 vCPUs (AMD EPYC, Intel Xeon).", "HSE06 single point, 4 runs (162 atoms): 410 to 901 s each on 16 vCPUs (AMD EPYC, Intel Xeon)."]}